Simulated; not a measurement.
{"material": "amorphous SiO₂/largely crystalline HfO₂ with an oxide layer of 75% Mo and 25% P", "family": "dipole layers between amorphous silica and largely crystalline hafnia", "design": {"dopant": "Mo", "codopant": "P", "share": 25}, "added_cations_1e14_per_cm2": {"Mo": 5.44, "P": 1.81}, "method": "Learned potentials made this structure. NEP89 quenched the two films, and PET-MAD relaxed them, and then, with every mass set to 25 u, melted the middle of the stack at 5000 K, held it at 3200 K for 4.5 ps, cooled it to 1400 K in 9 ps and then to 100 K, and relaxed it. r²SCAN at 500 eV (PAW, Γ point, dipole correction) then relaxed it for up to 12 steps, towards 0.12 eV/Å. Atoms tagged 0 stayed where the potentials put them, and those tagged 2 moved as one body. The undoped stacks' and crystalline oxides' values were calculated beforehand in the DFT code, with the same PAW files. A threshold shift is the vacuum step of a blank, which is the same stack with a layer of HfO₂, less this stack's. In trials with P alone, no chain of bonds joined the silica to the hafnia in 3 of 16 cells. The shift of such a cell is that of two separate faces with the oxide between them, and not of a bonded gate stack.", "check_against_measurements": "This method missed its check: for six elements, differences between mean shifts were 0.32 V off, where 0.25 was allowed and predicting no change gives 0.44. That supports a large change's direction, and not its size. The other quantities are unchecked. No measured shift was compared for Mo. No measured shift was compared for P.", "limits": "There is no silicon channel, gate metal or fixed charge, and the layer was put at the interface by hand. The potentials have no explicit long-range electrostatics. PET-MAD's energies favour large dipoles more than r²SCAN's do, so it probably exaggerates differences between layers. The slab's free faces can set its gap. The melt's height is fixed by an assumed volume for each oxide, which the added thickness mostly repeats.", "note": "This is one small glass. Its step scatters from glass to glass by 0.6 to 1.2 V, depending on the layer, so only the mean of many is a prediction. A state's shares are as the DFT code divides it among the atoms, and another division would give other shares.", "zero_of_the_shifts": "The blank only adds HfO₂ to HfO₂, which should shift nothing, yet its vacuum step lies 0.26 ± 0.05 V from that of the stack with no layer, for an unknown cause. So the zero of these shifts is unsure by about that much, and those from the blank were mostly more negative than the measured ones. This layer's mean shift is negative from the blank and positive from the stack with no layer, so the calculation doesn't show which way it moves a threshold.", "r2SCAN": {"vacuum_step_hafnia_less_silica_eV": -1.034, "slab_gap_eV": 2.436, "highest_filled_state_shares": {"O": 0.94, "Si": 0.0, "Hf": 0.05, "Mo": 0.01, "P": 0.0}, "lowest_empty_state_shares": {"O": 0.38, "Si": 0.0, "Hf": 0.04, "Mo": 0.58, "P": 0.0}, "threshold_shift_V": -0.394, "largest_force_left_eV_per_angstrom": 0.04, "dopants": {"Mo": {"effective_coordination_number": 4.01, "oxygen_bond_angstrom": 1.797, "share_of_its_oxygens_on_Si": 0.04, "share_of_its_oxygens_on_Hf": 0.6}, "P": {"effective_coordination_number": 3.97, "oxygen_bond_angstrom": 1.538, "share_of_its_oxygens_on_Si": 0.12, "share_of_its_oxygens_on_Hf": 0.38}}, "Si_O_Si_bridges": 47, "oxygens_on_one_Si": 2, "O_O_bonds": 0}, "structure_from_the_learned_potentials": {"cell_angstrom": [10.5, 10.5, 31.0], "elements": "O Si Si Si O O O Si O O O Si Si O Si O Si Si Si O Si O O Si O O O Si Si O O O O O Si O O Si O O Si O O O O Si O O Si O O O O Si O Si O O O Si Si O O Si O O O O O O O O O O O O O O O Hf O O O Hf O O O Hf O O Hf O Hf O O O O Hf O O O Hf O O Hf O O Hf Hf Hf O O O Hf O Hf O O O O O Hf Hf Hf Hf O O O Hf Hf O O Hf O O O Hf Hf Hf O Hf O O O Mo P O O O Mo O O O O Mo Mo P O O O O O O O O Mo Mo O O O O O O O O", "tags": "0011110000011011100100011010011000111010011111001101010011111000110111101221211111121212122121112112222112212112212122121212211112221222112122211111111111111111111111111111111", "positions_angstrom": [[3.377, 3.662, 6.016], [4.443, 4.417, 6.999], [7.141, 6.548, 9.177], [2.747, 0.105, 11.865], [7.558, 6.959, 12.303], [1.652, 6.93, 12.108], [4.053, 10.207, 8.464], [3.452, 9.07, 7.461], [10.32, 10.194, 5.829], [0.429, 7.787, 7.112], [9.6, 4.135, 7.327], [4.778, 8.724, 12.379], [4.856, 10.349, 9.879], [0.727, 4.237, 5.372], [4.61, 3.951, 12.674], [3.729, 0.678, 10.701], [0.822, 8.119, 11.375], [1.226, 7.245, 8.461], [0.24, 4.218, 8.446], [3.283, 4.892, 12.882], [5.361, 7.169, 6.944], [0.87, 9.965, 8.284], [9.397, 2.346, 5.338], [8.321, 8.126, 11.432], [0.714, 1.312, 10.125], [4.699, 8.564, 6.557], [8.25, 1.915, 10.973], [9.644, 3.925, 5.74], [10.428, 0.563, 8.959], [9.982, 1.293, 15.362], [9.021, 10.45, 9.47], [4.219, 6.012, 6.877], [7.773, 5.666, 7.971], [6.551, 6.678, 5.952], [1.262, 2.35, 11.242], [4.637, 3.489, 11.107], [9.888, 3.789, 9.756], [0.819, 9.331, 6.784], [4.374, 2.664, 13.646], [2.749, 7.837, 8.299], [1.814, 3.294, 6.218], [8.182, 7.577, 9.886], [2.053, 1.484, 12.371], [1.612, 9.528, 11.458], [5.982, 4.808, 12.869], [3.084, 6.21, 11.953], [6.019, 4.172, 6.607], [0.948, 5.666, 8.557], [7.818, 0.414, 10.453], [6.332, 0.536, 9.757], [9.992, 1.498, 7.706], [9.84, 8.199, 11.988], [1.41, 1.772, 5.808], [3.581, 4.131, 10.043], [2.364, 9.515, 6.333], [7.235, 5.285, 6.462], [4.231, 7.226, 12.439], [2.159, 3.422, 10.433], [0.615, 7.792, 9.829], [9.18, 3.258, 11.134], [7.098, 5.448, 11.876], [4.112, 3.984, 8.524], [5.928, 7.349, 8.472], [10.37, 1.303, 6.124], [6.555, 5.575, 10.341], [10.494, 2.951, 12.04], [1.483, 3.366, 7.816], [7.757, 9.667, 11.515], [5.106, 9.012, 10.806], [8.356, 4.43, 11.847], [3.351, 5.712, 10.419], [8.346, 4.826, 5.345], [8.59, 1.4, 22.042], [3.375, 5.371, 23.844], [10.373, 0.12, 23.841], [9.816, 7.012, 19.716], [6.873, 7.898, 23.654], [5.32, 1.657, 21.98], [5.178, 6.578, 22.016], [3.19, 8.638, 21.627], [5.048, 9.211, 22.037], [1.595, 1.711, 22.033], [1.65, 6.957, 22.004], [10.374, 3.897, 25.23], [1.137, 9.364, 21.179], [8.622, 2.603, 25.601], [6.71, 6.896, 19.989], [1.624, 1.234, 24.124], [0.807, 4.212, 20.614], [5.123, 7.856, 25.61], [3.375, 3.896, 25.227], [3.705, 9.818, 12.889], [5.126, 1.233, 24.124], [7.281, 4.987, 16.239], [2.958, 5.586, 18.965], [9.006, 9.805, 18.606], [3.372, 2.644, 23.64], [1.484, 0.236, 19.61], [7.579, 9.685, 15.054], [1.628, 5.043, 25.661], [3.374, 0.118, 23.838], [8.624, 6.489, 24.141], [1.623, 2.603, 25.594], [8.511, 4.705, 18.441], [4.869, 5.703, 20.213], [8.624, 10.3, 25.658], [10.375, 5.373, 23.848], [6.624, 8.186, 21.588], [10.373, 9.153, 25.236], [8.695, 0.008, 16.495], [4.233, 7.222, 16.69], [5.124, 2.602, 25.596], [10.366, 2.648, 23.643], [8.242, 5.592, 20.264], [5.124, 5.042, 25.659], [10.408, 7.827, 21.528], [10.365, 7.9, 23.655], [8.621, 7.857, 25.616], [9.967, 9.118, 16.355], [6.873, 2.646, 23.641], [3.213, 0.078, 20.686], [8.623, 1.236, 24.126], [7.007, 2.731, 21.506], [5.126, 6.485, 24.137], [6.875, 3.895, 25.229], [8.587, 6.693, 22.006], [2.411, 2.222, 19.516], [3.719, 3.97, 20.683], [2.948, 7.725, 18.116], [3.374, 9.151, 25.233], [6.876, 5.371, 23.846], [1.625, 10.298, 25.655], [10.268, 2.539, 21.548], [5.123, 10.298, 25.656], [1.621, 7.857, 25.608], [8.626, 5.044, 25.662], [10.319, 7.831, 17.788], [3.488, 2.024, 21.347], [6.874, 9.151, 25.235], [8.782, 3.922, 21.372], [1.624, 6.486, 24.138], [6.875, 0.118, 23.841], [3.372, 7.896, 23.652], [9.63, 4.095, 16.26], [8.269, 0.015, 20.105], [6.233, 8.94, 14.975], [5.432, 5.415, 18.145], [6.712, 9.695, 20.043], [3.897, 9.683, 17.985], [3.191, 2.076, 15.012], [3.77, 7.632, 19.998], [1.095, 1.221, 17.574], [9.106, 6.506, 16.852], [9.104, 1.892, 17.619], [5.028, 0.49, 17.574], [0.025, 2.343, 16.707], [8.642, 5.063, 16.947], [6.434, 4.416, 20.612], [6.439, 7.48, 15.464], [2.584, 0.538, 14.831], [6.785, 0.254, 17.398], [5.133, 9.71, 15.642], [7.512, 1.64, 19.859], [1.402, 6.886, 17.264], [4.959, 1.44, 18.989], [5.507, 5.946, 16.443], [2.052, 4.065, 19.367], [4.64, 4.825, 15.528], [1.774, 3.008, 15.429], [10.232, 1.104, 20.128], [1.398, 9.037, 18.578], [1.147, 3.795, 17.9], [4.281, 1.863, 16.47], [5.996, 8.848, 13.425], [8.7, 9.276, 21.453]]}, "structure_after_r2SCAN": {"cell_angstrom": [10.5, 10.5, 31.0], "elements": "O Si Si Si O O O Si O O O Si Si O Si O Si Si Si O Si O O Si O O O Si Si O O O O O Si O O Si O O Si O O O O Si O O Si O O O O Si O Si O O O Si Si O O Si O O O O O O O O O O O O O O O Hf O O O Hf O O O Hf O O Hf O Hf O O O O Hf O O O Hf O O Hf O O Hf Hf Hf O O O Hf O Hf O O O O O Hf Hf Hf Hf O O O Hf Hf O O Hf O O O Hf Hf Hf O Hf O O O Mo P O O O Mo O O O O Mo Mo P O O O O O O O O Mo Mo O O O O O O O O", "tags": "0011110000011011100100011010011000111010011111001101010011111000110111101221211111121212122121112112222112212112212122121212211112221222112122211111111111111111111111111111111", "positions_angstrom": [[3.377, 3.662, 6.016], [4.443, 4.417, 6.999], [7.154, 6.564, 9.172], [2.781, 0.132, 11.89], [7.59, 6.999, 12.3], [1.718, 6.972, 12.113], [4.053, 10.207, 8.464], [3.452, 9.07, 7.461], [10.32, 10.194, 5.829], [0.429, 7.787, 7.112], [9.6, 4.135, 7.327], [4.843, 8.803, 12.46], [4.864, 10.358, 9.886], [0.727, 4.237, 5.372], [4.667, 4.008, 12.684], [3.75, 0.698, 10.709], [0.867, 8.142, 11.38], [1.226, 7.245, 8.461], [0.24, 4.218, 8.446], [3.356, 4.956, 12.916], [5.361, 7.169, 6.944], [0.87, 9.965, 8.284], [9.397, 2.346, 5.338], [8.356, 8.155, 11.418], [0.725, 1.327, 10.11], [4.699, 8.564, 6.557], [8.249, 1.934, 10.976], [9.644, 3.925, 5.74], [10.428, 0.563, 8.959], [10.252, 1.594, 15.478], [9.022, 10.461, 9.47], [4.219, 6.012, 6.877], [7.773, 5.666, 7.971], [6.551, 6.678, 5.952], [1.281, 2.358, 11.234], [4.659, 3.515, 11.127], [9.887, 3.792, 9.749], [0.819, 9.331, 6.784], [4.489, 2.751, 13.698], [2.749, 7.837, 8.299], [1.814, 3.294, 6.218], [8.196, 7.601, 9.873], [2.073, 1.505, 12.368], [1.658, 9.548, 11.465], [6.04, 4.853, 12.872], [3.164, 6.274, 11.984], [6.019, 4.172, 6.607], [0.948, 5.666, 8.557], [7.824, 0.437, 10.45], [6.342, 0.544, 9.745], [9.992, 1.498, 7.706], [9.875, 8.227, 11.973], [1.41, 1.772, 5.808], [3.605, 4.158, 10.058], [2.364, 9.515, 6.333], [7.235, 5.285, 6.462], [4.305, 7.294, 12.498], [2.179, 3.447, 10.441], [0.643, 7.798, 9.838], [9.194, 3.27, 11.133], [7.145, 5.486, 11.873], [4.112, 3.984, 8.524], [5.928, 7.349, 8.472], [10.37, 1.303, 6.124], [6.584, 5.6, 10.347], [10.508, 2.956, 12.029], [1.483, 3.366, 7.816], [7.784, 9.691, 11.513], [5.137, 9.062, 10.866], [8.396, 4.464, 11.842], [3.413, 5.742, 10.452], [8.346, 4.826, 5.345], [8.941, 1.73, 22.194], [3.73, 5.718, 23.992], [10.729, 0.466, 23.989], [10.158, 7.312, 19.856], [7.229, 8.245, 23.802], [5.663, 1.994, 22.121], [5.506, 6.911, 22.151], [3.562, 8.939, 21.751], [5.406, 9.529, 22.154], [1.949, 2.023, 22.175], [2.0, 7.271, 22.153], [10.73, 4.244, 25.378], [1.483, 9.658, 21.286], [8.978, 2.95, 25.749], [7.058, 7.203, 20.145], [1.979, 1.58, 24.272], [1.163, 4.501, 20.772], [5.479, 8.202, 25.758], [3.73, 4.242, 25.375], [3.738, 9.88, 12.942], [5.481, 1.579, 24.272], [7.561, 5.294, 16.382], [3.267, 5.869, 19.079], [9.348, 10.099, 18.696], [3.728, 2.991, 23.789], [1.816, 0.528, 19.727], [7.79, 9.956, 15.034], [1.983, 5.39, 25.809], [3.729, 0.464, 23.986], [8.979, 6.836, 24.289], [1.979, 2.95, 25.743], [8.784, 4.992, 18.591], [5.199, 6.003, 20.356], [8.98, 10.646, 25.806], [10.73, 5.72, 23.996], [6.989, 8.511, 21.718], [10.728, 9.499, 25.385], [8.971, 0.264, 16.498], [4.437, 7.461, 16.726], [5.48, 2.948, 25.744], [10.722, 2.995, 23.791], [8.584, 5.904, 20.416], [5.48, 5.389, 25.808], [10.764, 8.134, 21.672], [10.72, 8.246, 23.803], [8.977, 8.203, 25.764], [10.208, 9.362, 16.412], [7.228, 2.993, 23.79], [3.558, 0.376, 20.803], [8.979, 1.583, 24.275], [7.356, 3.041, 21.645], [5.482, 6.831, 24.286], [7.231, 4.242, 25.377], [8.93, 7.022, 22.151], [2.769, 2.51, 19.629], [4.052, 4.265, 20.798], [3.24, 7.969, 18.228], [3.73, 9.498, 25.381], [7.232, 5.718, 23.994], [1.981, 10.645, 25.803], [10.618, 2.843, 21.693], [5.478, 10.645, 25.804], [1.977, 8.203, 25.756], [8.981, 5.391, 25.81], [10.613, 8.143, 17.921], [3.833, 2.316, 21.468], [7.23, 9.497, 25.384], [9.131, 4.224, 21.492], [1.98, 6.832, 24.286], [7.23, 0.465, 23.989], [3.727, 8.243, 23.801], [9.893, 4.377, 16.42], [8.628, 0.315, 20.203], [6.44, 9.204, 15.026], [5.742, 5.8, 18.281], [7.069, 9.988, 20.161], [4.25, 9.909, 18.124], [3.416, 2.23, 15.162], [4.089, 7.915, 20.115], [1.363, 1.491, 17.722], [9.389, 6.801, 17.021], [9.343, 2.138, 17.734], [5.356, 0.719, 17.694], [0.275, 2.616, 16.87], [8.917, 5.36, 17.101], [6.766, 4.725, 20.767], [6.688, 7.773, 15.583], [2.752, 0.716, 14.971], [7.1, 0.423, 17.479], [5.368, 10.01, 15.698], [7.858, 1.94, 19.992], [1.667, 7.153, 17.406], [5.319, 1.689, 19.094], [5.775, 6.235, 16.547], [2.369, 4.342, 19.491], [4.969, 5.049, 15.658], [2.058, 3.235, 15.568], [10.579, 1.403, 20.266], [1.721, 9.328, 18.68], [1.395, 4.06, 18.064], [4.559, 2.063, 16.588], [6.074, 8.985, 13.502], [9.076, 9.607, 21.568]]}, "run_times": ["melt and quench of 2 cells with the learned potential PET-MAD, 64 runs (175 atoms): 2,249 to 5,786 s each on 4 vCPUs (AMD EPYC, Intel Xeon).", "r²SCAN relaxation, 127 runs (175 atoms): 171 to 1,363 s each on 16 vCPUs (AMD EPYC, Intel Xeon).", "HSE06 single point, 3 runs (175 atoms): 626 to 751 s each on 16 vCPUs (AMD EPYC).", "r²SCAN relaxation (175 atoms): 1,046 s on 16 vCPUs (Intel Xeon)."]}